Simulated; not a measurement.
{"formula": "Cs3PaSe4", "space_group": "Cmmm", "property": "Bader charges", "method": {"name": "r²SCAN+rVV10, with Bader's analysis of the density", "program": "our DFT code", "known_error": "In our tests on over 100 crystals, our DFT code's and VASP's mean charges of an element differed by 0.01 e in the median, and by about 0.3 e at most, in perchlorates, where our DFT code's match a calculation with all the electrons."}, "notes": ["Sites are numbered by element in the order of the structure's list, and are given only where an element's atoms differ by 0.05 e or more.", "A Bader charge is not an oxidation state: in a salt it's usually smaller, and in an alloy it also counts how the atoms share the space.", "Our own script averages the atoms' charges, and gives any maximum of the density on a bond between two like atoms of a non-metal or metalloid to those atoms.", "The values leave out spin–orbit coupling.", "The remaining notes are on the crystal's structure and ground state.", "Few compounds of Pa have been made, so a missing competing phase is likelier than usual.", "The gap in r²SCAN+rVV10 is typically 20 to 30% too narrow, by our tests.", "With spin–orbit coupling a gap in r²SCAN+rVV10 is usually too narrow, so it needn't be nearer the real one than the gap without."], "values": {"mean_charges_e": {"Cs": 0.78, "Pa": 2.18, "Se": -1.13}, "charges_of_unlike_sites_e": {"Cs1": 0.82, "Cs2": 0.75, "Se1": -1.16, "Se2": -1.09}, "mean_basin_volumes_Å3": {"Cs": 40.6, "Pa": 21.0, "Se": 40.7}}, "structure": {"cell": {"a": 10.019, "b": 13.974, "c": 4.422}, "sites": [["Cs", "2a", 0, 0, 0], ["Cs", "4f", 0.25, 0.25, 0.5], ["Pa", "2b", 0.5, 0, 0], ["Se", "4h", 0.3116, 0, 0.5], ["Se", "4i", 0, 0.3092, 0]], "relaxed_in": "r²SCAN+rVV10", "starting_structure": "a calculated one from the Alexandria database"}, "ground_state": {"method": "r²SCAN+rVV10", "program": "our DFT code", "energy_above_hull_meV_per_atom": 0, "magnetic_order": "none"}, "run_times": {"this_property": ["Our DFT code, r²SCAN+rVV10 single point with Bader charges (8 atoms, 144 k-points): 21 s on 4 vCPUs (AMD EPYC)."]}}